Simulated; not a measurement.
{"formula": "In2S3", "space_group": "I4_1/amd", "property": "point defect", "of": {"defect": "Cl on S's site", "site": ["S", "16h", 0, 0.0118, 0.0778]}, "method": {"name": "HSE06 supercell at one k-point, with the atoms held where r²SCAN left them after a search in PBEsol, and corrected for its size", "program": "VASP 6.6.1, with our DFT code for the band gap and the permittivities, and pydefect 0.10.1 for the correction", "known_error": "Twenty donors' levels were 0.13 eV from measured ones on average, but the eight deeper than 0.1 eV were 0.3 off and the worst 1.2."}, "notes": ["Only the nearest neighbours are listed, so longer bonds may be left out.", "A shallow level's depth isn't the hybrid's own, since the model takes its mass and permittivity from the study in r²SCAN.", "The remaining notes are on the crystal's structure and ground state.", "The gap in r²SCAN is typically 20 to 30% too narrow, by our tests."], "caution": "Some of these results are doubtful; see the notes after them.", "structure": {"origin_choice": 2, "cell": {"a": 7.678, "c": 32.653}, "sites": [["In", "8c", 0, 0, 0], ["In", "8e", 0, 0.25, 0.2045], ["In", "16h", 0, 0.018, 0.6679], ["S", "16h", 0, 0.0066, 0.7493], ["S", "16h", 0, 0.0118, 0.0778], ["S", "16h", 0, 0.0217, 0.4129]], "relaxed_in": "r²SCAN", "starting_structure": "a measured one from the Crystallography Open Database"}, "values": {"host_band_gap_eV": 1.87, "stable_charges": [1, 0], "further_charges_may_be_stable": true, "transition_levels": [{"charges": "+1/0", "above_valence_band_eV": 1.85, "below_conduction_band_eV": 0.02, "kind": "shallow donor"}]}, "ground_state": {"method": "r²SCAN", "program": "our DFT code", "energy_above_hull_meV_per_atom": 0, "magnetic_order": "none"}, "notes_on_the_results": {"notes": ["Charges from +1 to −1 were calculated, in a supercell of 80 atoms whose images lie 10.9 Å apart. There, at one mean-value k-point, away from Γ, VASP relaxed eleven defect structures with PBEsol, and then, with r²SCAN, the best at each charge that the defect held. A relaxation stops, often at its first step in the second functional, once it is predicted to gain under 4 meV more in the first or 8 meV in the second, and that gain is counted. One that runs out of steps may have up to 50 meV left. The size correction (after Kumagai and Oba) uses a static permittivity of 12.2 to 12.8 by axis. Of three sites it is on the one that is lowest at a charge of +1, by 0.34 and 0.46 eV in PBEsol. Its other charges were started only there, and on another site its levels may differ.", "VASP then ran HSE06 on two of the defect's structures and on the perfect cell, with the atoms held. Those are the states that were stable in r²SCAN or might become so, and the hybrid hasn't tested any other charge. The valence-band top is the perfect cell's highest level, moved by r²SCAN's step from its k-point to the true top, and the gap of 1.9 eV is HSE06's by our DFT code.", "As the Fermi level rises through the gap, the defect's charge goes from +1 to 0. (+1/0) is shallow: no deeper state of its electron was found, and a hydrogen-like model with a calculated band mass of 0.2 free-electron masses binds it by roughly 0.017 eV. No negative state was found to be stable in the gap.", "Counting from the valence-band top, the study from r²SCAN's energies, in the same gap, has (+1/0) shallow, about 0.017 eV from the conduction-band bottom by a hydrogen-like model.", "At a charge of +1, it has 3 In at 2.74 Å, where S had 3 In at 2.55 Å.", "In HSE06 some of the charge is in a band at a charge of 0, so that state is left out.", "At a charge of −1 the extra electrons spread widely from each of the search's usual starting structures that settled in PBEsol, whose conduction band lies too low. So three distorted starting structures were relaxed again at a k-point where that band lies 0.54 eV higher. None gave a settled structure with those electrons localised in the gap. A DX centre isn't ruled out.", "These further numbers aren't settled. A state at a charge of 0 isn't counted, since some of the charge is in a band. If it is counted, then by HSE06's own states, at +1 and 0, (+1/0) lies 0.43 eV inside the conduction band. The energy of so spread an electron depends on the cell. At its one k-point, the perfect crystal's lowest empty level lies 0.64 eV above the conduction-band bottom, and the electron gains up to 0.07 eV by exchange with itself."]}, "run_times": {"this_property": ["Our DFT code, r²SCAN single point (40 atoms, 9 k-points): 25 s on 4 vCPUs (Intel Xeon Platinum 8259CL).", "Our DFT code, HSE06 single point with band energies (40 atoms, 9 k-points, bands at 1 k-point): 75 s on 32 vCPUs (AMD EPYC).", "Our DFT code, r²SCAN single point with band energies (40 atoms, 25 k-points, bands at 4 k-points): 55 s on 4 vCPUs (Intel Xeon Platinum 8259CL).", "Our DFT code, r²SCAN DFPT Γ-point phonons, permittivity and Born charges with their ground state (40 atoms, 25 k-points, further k-points of its own for the field's response): 10 s on one H100 GPU.", "pydefect, finite-size charge corrections, 12 runs: 2 to 4 s each on 4 vCPUs (AMD EPYC), summing to 35 s.", "Its runs, timed or not, include those on the perfect crystal, and the semilocal search for the defect's structures."]}}